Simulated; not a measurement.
{"formula": "KHgAsSe3", "space_group": "P2_1/m", "property": "relaxed structure and formation energy", "method": {"name": "r²SCAN+rVV10", "program": "dft"}, "notes": ["A learned potential took the relaxation's first steps, and DFT finished it. No distortion of lower symmetry was looked for, except any that an order of spins or orbitals brings, so the crystal may be unstable against one.", "The values with spin–orbit coupling rest on a further run, with no atom moved. All the others leave it out.", "The hull is built from a list of measured and predicted phases of these elements, in the same method. Most of those were relaxed by a learned potential and then loosely by DFT, which in a few left the potential's cell as it was.", "A label such as Se1 counts that element's sites, in the structure's order.", "Our list of phases has no other structure of this formula, so none was compared.", "Without spin–orbit coupling, a narrow gap in r²SCAN+rVV10 of a compound of Sb, Te, Hg or Tl can be too wide as well as too narrow."], "caution": "Some of these results are doubtful; see the notes after them.", "structure": {"cell": {"a": 7.766, "b": 4.075, "c": 10.715, "beta": 107.58}, "sites": [["K", "2e", 0.2733, 0.25, 0.3021], ["Hg", "2e", 0.1032, 0.25, 0.631], ["As", "2e", 0.6841, 0.25, 0.1095], ["Se", "2e", 0.0818, 0.25, 0.8718], ["Se", "2e", 0.5642, 0.25, 0.8773], ["Se", "2e", 0.7396, 0.25, 0.4527]], "relaxed_in": "r²SCAN+rVV10", "before_relaxation": {"source": "a calculated one from the Alexandria database", "space_group": "P2_1/m", "cell": {"a": 8.787, "b": 4.153, "c": 10.204, "beta": 105.42}, "sites": [["K", "2e", 0.2062, 0.25, 0.2505], ["Hg", "2e", 0.1045, 0.25, 0.6233], ["As", "2e", 0.6639, 0.25, 0.1081], ["Se", "2e", 0.1339, 0.25, 0.8927], ["Se", "2e", 0.5496, 0.25, 0.8647], ["Se", "2e", 0.7722, 0.25, 0.4811]]}}, "values": {"formation_energy_eV_per_atom": -0.51, "energy_above_hull_meV_per_atom": 50, "cohesive_energy_eV_per_atom": 2.65, "band_gap_eV": 1.0, "gap_is_direct": false, "least_direct_gap_eV": 1.1, "density_g_per_cm3": 5.67, "volume_Å3_per_atom": 26.94, "magnetic_order": "none", "formation_energy_with_spin_orbit_eV_per_atom": -0.514, "band_gap_with_spin_orbit_eV": 0.97, "least_direct_gap_with_spin_orbit_eV": 1.09, "dimensions_of_bonding": 3, "is_polar": false, "nearest_neighbours_Å": {"As–Se": 2.38, "Hg–Se": 2.64, "K–Se": 3.3}, "neighbours": {"K": "7 Se at 3.30 to 3.49 Å", "Hg": "4 Se (1 at 2.64, 2 at 2.67 and 1 at 2.89 Å) [HgSe₄ tetrahedron, angles 100 to 120°]", "As": "5 Se (1 at 2.38, 2 at 2.70 and 2 at 2.84 Å) [AsSe₅ square pyramid]", "Se1": "1 Hg at 2.64 Å, 2 As at 2.70 Å and 2 K at 3.48 Å", "Se2": "3 As (1 at 2.38 and 2 at 2.84 Å) and 2 K at 3.30 Å", "Se3": "3 Hg (2 at 2.67 and 1 at 2.89 Å) and 3 K (2 at 3.35 and 1 at 3.49 Å)"}, "shortest_distances_of_other_pairs_Å": {"Hg–Hg": 3.45, "K–Hg": 3.81}, "lowest_mixture_of_other_formulas": [{"formula": "KAsSe2", "space_group": "Cc", "share_of_atoms": 0.667, "formation_energy_eV_per_atom": -0.713, "structure_is_from": "the Materials Project"}, {"formula": "HgSe", "space_group": "P3_221", "share_of_atoms": 0.333, "formation_energy_eV_per_atom": -0.254, "structure_is_from": "the Materials Project"}], "energy_above_that_mixture_meV_per_atom": 50}, "notes_on_the_results": {"notes": ["The crystal's relaxation moved far from the starting structure.", "Through its 4 Se, Hg shares edges with 2 Hg, and corners with 2 Hg (Hg–Se–Hg 100°) and 2 As. Through its 5 Se, As shares edges with 4 As, and corners with 2 Hg. That count leaves out K.", "The formation energy is relative to bcc K, solid Hg, grey As and trigonal Se.", "The HgSe in the mixture lies 24 meV per atom below its usual form, which is in space group F-43m (COD 9000047).", "No moments survive from a start with parallel spins.", "The band gap is indirect, from Γ to the zone-boundary point k = (0.5, 0, −0.5). The least direct gap lies at the zone-boundary point k = (0.5, 0, −0.5). Here k is in the reciprocal axes of the conventional cell."], "on_the_method": {"known_error": "On compounds with a large volume per atom in our tests, it missed measured formation enthalpies by 0.06 eV per atom and volumes by 1.7% on average. Its competing phases and elements may have used any of our builds. Put on one zero, their energies agreed within 0.13 meV per atom in nine of ten, but about one magnetic run in fifty ended in another state."}}, "run_times": {"relaxation_and_ground_state": ["The learned potential PET-MAD, first guess at the structure, which DFT may not use (12 atoms): 14 s on 4 vCPUs (AMD EPYC).", "r²SCAN+rVV10 single point, 2 runs (12 atoms): 11 s (18 k-points) and 30 s (30 k-points, spin-polarised) on 4 vCPUs (Intel Xeon).", "r²SCAN+rVV10 single point (12 atoms, 120 k-points): 17 s on 16 vCPUs (Intel Xeon).", "r²SCAN+rVV10 relaxation, 2 runs (12 atoms, 60 k-points): 11 s (2 steps) and 23 s (12 steps) on 16 vCPUs (Intel Xeon).", "r²SCAN+rVV10 single point with band energies (12 atoms, 30 k-points, bands at 89 k-points): 18 s on 16 vCPUs (Intel Xeon).", "r²SCAN+rVV10 single point with band energies (12 atoms, 30 k-points, bands at 15 k-points): 22 s on 4 vCPUs (Intel Xeon).", "r²SCAN+rVV10+SOC single point with band energies (12 atoms, 18 k-points, bands at 13 k-points): 16 s on 16 vCPUs (Intel Xeon).", "Together these used 28 vCPU-minutes."]}}